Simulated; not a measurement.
{"formula": "ScZr5N4", "space_group": "C2/m", "property": "surface energy and work function", "of": {"face": "(0 0 1)", "termination": "half a plane of Zr, with Zr at 1.17 Å and N at 1.59 Å beneath it as cut"}, "method": {"name": "r²SCAN on a slab", "program": "dft", "known_error": "In our r²SCAN tests, work functions were 0.2 eV too low on average and up to 0.7 (37 faces of 16 crystals), and five elements' mean surface energies within 21% of measurement; compounds' are untested."}, "notes": ["The surface stress is rough: in our test on one face of a metal, it went from 0.8 to 1.9 N/m with the mesh and the thickness.", "The cut leaves half of one plane on each side, and a face that ends in a whole plane can have very different values.", "The cut breaks 35.3 Zr–Zr (3.23 to 3.51 Å), 8.8 Zr–N (2.33 Å) and 4.4 Sc–Zr (3.30 Å) bonds per nm², for the two new faces together.", "The slab is bare and stoichiometric. A learned potential (PET-OMat) chose its cut and starting positions, from which r²SCAN relaxed it. A reconstruction may have been missed, and no other thickness was tried."], "structure": {"cell": {"a": 13.84, "b": 3.278, "c": 6.591, "beta": 104.25}, "sites": [["Sc", "2a", 0, 0, 0], ["Zr", "2c", 0, 0, 0.5], ["Zr", "4i", 0.3316, 0, 0.6827], ["Zr", "4i", 0.3374, 0, 0.1528], ["N", "4i", 0.166, 0, 0.0833], ["N", "4i", 0.4963, 0, 0.7494]], "relaxed_in": "r²SCAN", "starting_structure": "a calculated one from the Alexandria database", "slab": {"atoms": 40, "thickness_A": 12.8, "surface_cell": {"a": 3.28, "b": 13.84, "gamma": 90.0}}}, "values": {"surface_energy_J_per_m2": 2.13, "work_function_eV": 3.65, "tensile_surface_stress_averaged_over_directions_N_per_m": 1.0, "outer_atoms_move_out_from_slab_middle_A": {"Zr": -0.23}}, "ground_state": {"method": "r²SCAN", "program": "dft", "energy_above_hull_meV_per_atom": 66, "magnetic_order": "none"}, "notes_on_the_results": {"notes": ["Another cut of this face gives 2.17 J/m², as the mean of its two sides."]}, "run_times": {"this_property": ["The learned potential PET-OMat, first guess at the structure, which DFT may not use (10 atoms): 10 s on 4 vCPUs (AMD EPYC).", "The learned potential PET-OMat, screening and relaxations of candidate slabs, 4 runs (at most 112 atoms): from 21 s (1 face) to 4.2 min (17 faces) on 16 vCPUs, summing to 6.1 min.", "r²SCAN relaxation in a fixed cell, 5 runs (cell with vacuum): from 22 s (20 atoms, 66 k-points, 5 steps) to 95 s (60 atoms, 33 k-points, 7 steps) on 16 vCPUs, summing to 5.1 min.", "r²SCAN single point, 9 runs: from 21 s (20 atoms, 153 k-points, cell with vacuum) to 1.9 min (30 atoms, 119 k-points, cell with vacuum) on 16 vCPUs (AMD EPYC), summing to 7.6 min.", "r²SCAN single point (10 atoms, 1,530 k-points): 97 s on 4 vCPUs (Intel Xeon 6975P-C).", "Together these used 5.1 vCPU-hours.", "These runs were for 5 cuts of its faces together."]}}